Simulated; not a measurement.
{"formula": "Ca2Au2Sn", "space_group": "P4/mbm", "property": "Bader charges", "method": {"name": "r²SCAN, with Bader's analysis of the density", "program": "our DFT code", "known_error": "In our tests on over 100 crystals, our DFT code's and VASP's mean charges of an element differed by 0.01 e in the median, and by about 0.3 e at most, in perchlorates, where our DFT code's match a calculation with all the electrons."}, "notes": ["A Bader charge is not an oxidation state: in a salt it's usually smaller, and in an alloy it also counts how the atoms share the space.", "Our own script averages the atoms' charges, and gives any maximum of the density on a bond between two like atoms of a non-metal or metalloid to those atoms.", "Electrons between the atoms, as in an electride, count as an atom's unless the density has a maximum there.", "The values leave out spin–orbit coupling."], "values": {"mean_charges_e": {"Ca": 1.41, "Au": -1.19, "Sn": -0.44}, "mean_basin_volumes_Å3": {"Ca": 13.6, "Au": 30.2, "Sn": 33.2}}, "structure": {"cell": {"a": 7.864, "c": 3.913}, "sites": [["Ca", "4g", 0.1743, 0.6743, 0], ["Au", "4h", 0.3741, 0.8741, 0.5], ["Sn", "2b", 0, 0, 0.5]], "relaxed_in": "r²SCAN", "starting_structure": "a calculated one from the Alexandria database"}, "ground_state": {"method": "r²SCAN", "program": "our DFT code", "energy_above_hull_meV_per_atom": 46, "magnetic_order": "none"}, "run_times": {"this_property": ["Our DFT code, r²SCAN single point with Bader charges (10 atoms, 400 k-points): 44 s on 4 vCPUs (Intel Xeon)."]}}